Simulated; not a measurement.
{"formula": "Ti3Ir", "space_group": "Pm-3n", "property": "sound speeds, the Debye temperature, and rough estimates of the thermal conductivity", "method": {"name": "Christoffel's equation for sound, starting from the crystal as relaxed in r²SCAN+rVV10", "program": "dft", "in_general": "The elastic constants, from strained cells in the ground state's own method, give the speeds and the Debye temperature. Cahill's model gives the conductivity of a glass, and Slack's formula a rough one for the crystal, with no scattering calculated and the anharmonicity guessed from Poisson's ratio. In our test on 51 measured crystals, with r²SCAN's elastic constants, Slack's was typically off by a factor of 2.6, either way. The ground state's own program gives the stresses. Our own scripts fit the elastic constants to them, and apply the published formulas."}, "values": {"longitudinal_sound_speed_of_a_polycrystal_in_km/s": null, "shear_sound_speed_of_a_polycrystal_in_km/s": null, "Debye_mean_of_the_sound_speeds_in_km/s": null, "highest_sound_speed_in_any_direction_in_km/s": null, "lowest_sound_speed_in_any_direction_in_km/s": null, "acoustic_impedance_of_a_polycrystal_in_MRayl": null, "Debye_temperature_from_the_elastic_constants_in_K": null, "least_lattice_thermal_conductivity_at_300_K_by_Cahill's_model_in_W/(m_K)": null, "lattice_thermal_conductivity_at_300_K_by_Slack's_formula_in_W/(m_K)": null}, "structure": {"cell": {"a": 4.989}, "sites": [["Ti", "6c", 0.25, 0, 0.5], ["Ir", "2a", 0, 0, 0]], "relaxed_in": "r²SCAN+rVV10", "starting_structure": "a measured one from the Crystallography Open Database"}, "notes_on_the_results": {"notes": ["Sound, from the elastic constants by the DFT code's r²SCAN+rVV10: not settled. A strained cell lies 0.7 meV per atom lower than it would if its stress were linear in the strain, so the stresses give no reliable elastic constants. That can happen where a strain lets an open shell's orbitals or spins settle into another state, or where the crystal is near an instability."]}, "run_times": {"this_calculation": ["r²SCAN+rVV10 relaxation in a fixed cell for the elastic constants, 5 runs (8 atoms, 14×14×14 k-mesh, spin-polarised): from 78 s (3 steps) to 10 min (4 steps) on 16 vCPUs, summing to 27 min.", "r²SCAN+rVV10 single point for the elastic constants (8 atoms, 14×14×14 k-mesh, spin-polarised): 36 s on 16 vCPUs (AMD EPYC).", "Together these used 7.5 vCPU-hours."]}}